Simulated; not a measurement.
{"material": "amorphous Si₃₈H₂₉C₂₁N₁₂ at 2.510 g/cm³", "nominal_atomic_percent": {"C": 21.0, "H": 29.0, "N": 12.0, "Si": 38.0}, "how_its_cells_were_made": "Learned potentials (NEPs) cooled 6 melts of about 125 atoms (starting temperature 3600 to 4000 K) at 8.2 to 35 K/ps, at the stated density. Of several coolings of each, the amorphous one of lowest energy was annealed by the learned potential PET-MAD. The amorphous ones were 6 from the NEP fitted to PBEsol. VASP, in r²SCAN+rVV10 without spin, then relaxed each glass's atoms at 0 K. Springs hindered gas molecules from forming while it was hot. The density is an input. So fast a quench leaves far more dangling bonds than a real film has, and the composition may really crystallise or unmix.", "cells": 6, "density": {"method": "It's an input.", "g_per_cm3": 2.51}, "pressure": {"method": "The static pressure at that density, in r²SCAN+rVV10 by our DFT code.", "known_error": "It was within 1.5 GPa of VASP's in 19 films. It depends on the quench, and isn't a prediction of a deposited film's stress.", "gpa": 0.3}, "thermal_conductivity": {"method": "Calculated by the harmonic theory of Allen and Feldman, in r²SCAN+rVV10 without spin, by our plane-wave PAW DFT code. That relaxed each cell's atoms again at its volume, to 0.003 eV/Å, and found its force constants by perturbation theory, at 500 eV and the k-point (¼, ¼, ¼). They were interpolated to 4×4×4 wavevectors, with the long-ranged forces of the Born charges. A mode's diffusivity sums its couplings to the others by the heat flux, and we gave that sum's delta function a Gaussian's standard deviation of 1.7 to 1.8 meV, which is four spacings of the lower half of the modes. The modes have Bose–Einstein statistics, and the structure is frozen at every temperature. Anharmonicity, the long free paths of sound waves, any electrons' heat and a film's interfaces are left out.", "known_error": "It failed its check, and can read far too low. For 17 films of silicon nitride, silicon and carbon at room temperature, it gave a median 0.7 of the measured value, and 0.4 to 1.0 for eight in ten. It told them apart no better than one constant does. Hydrogenated silicon came out at a third of the measured value, and a bulk diamond-like carbon at under a tenth. Three carbon films read 0.8 to 1.5 at room temperature, and 0.4 to 0.9 at 100 K.", "numerical_tests": "In tests on ten networks' cells, more k-points moved the value at 300 K by 1% or less, and the Born charges' forces by up to 3%. Twice the atoms raised silicon's by 11%. VASP's force constants, with our own sum, agreed within about 1% in one cell.", "cautions": ["Some of these results are doubtful; see the notes after them."], "at_300_k_w_per_m_k": 1.02, "its_standard_error_over_the_cells": 0.02, "by_cell_at_300_k_w_per_m_k": {"1": 0.992, "2": 1.05, "3": 1.02, "4": 1.07, "5": 0.993, "6": 0.974}, "thermal_diffusivity_at_300_k_mm2_per_s": 0.497, "by_temperature_w_per_m_k": {"100 K": 0.405, "150 K": 0.628, "200 K": 0.795, "250 K": 0.92, "300 K": 1.02, "400 K": 1.15, "500 K": 1.22, "600 K": 1.27}, "notes_on_the_results": {"cautions": ["In every cell, halving or doubling the Gaussian changes the value at 100 K by 13 to 21%."]}}, "minimum_thermal_conductivity": {"method": "Cahill and Pohl's formula, for comparison, with the speeds of sound from Voigt's averages of VASP's r²SCAN+rVV10 elastic constants. For those a learned potential proposed how the ions follow a strain.", "known_error": "For 17 films, the value at 300 K was a median 0.75 of the measured one, and 0.55 to 1.5 for eight in ten. It told them apart no better than one constant does.", "longitudinal_and_transverse_speeds_km_per_s": [9.19, 5.56], "at_300_k_w_per_m_k": 1.6, "at_high_temperature_w_per_m_k": 2.4}, "thermodynamics": {"method": "Our harmonic sums over the same r²SCAN+rVV10 modes of our DFT code, at constant volume.", "known_error": "They weren't checked against measurements. They leave out anharmonicity, expansion, the glass transition and the configurational entropy.", "heat_capacity_j_per_g_k": {"100 K": 0.187, "150 K": 0.358, "200 K": 0.526, "250 K": 0.68, "300 K": 0.814, "400 K": 1.02, "500 K": 1.16, "600 K": 1.25}, "vibrational_entropy_at_300_k_j_per_k_and_mole_of_atoms": 8.92, "zero_point_energy_mev_per_atom": 141.0}, "vibrations": {"method": "Our sums over the same harmonic r²SCAN+rVV10 modes and Allen–Feldman diffusivities of our DFT code, with the cells pooled. A participation ratio is 1 where all atoms share a mode's energy equally.", "known_error": "They weren't checked against measurements. In four cells of various glasses, VASP's wavenumbers agreed within about 5 cm⁻¹ (root mean square). So small a cell describes the lowest band poorly, and overstates a localised mode's participation ratio.", "columns": ["per cent of the modes", "their mean diffusivity in mm²/s", "per cent of the conductivity at 300 K", "their mean participation ratio at Γ", "per cent of the infrared intensity at Γ, by the Born charges of every cell"], "by_wavenumber_per_cm": {"0 to 200": [6.6, 1.19, 31.0, 0.27, 0.4], "200 to 400": [21.9, 0.589, 44.3, 0.33, 2.3], "400 to 600": [16.0, 0.335, 14.1, 0.3, 6.5], "600 to 800": [19.9, 0.175, 5.8, 0.24, 46.5], "800 to 1000": [21.4, 0.202, 4.7, 0.24, 32.0], "1000 to 1200": [4.4, 0.062, 0.2, 0.06, 3.6], "1800 to 2000": [0.2, 0.01, 0.0, 0.01, 1.2], "2000 to 2200": [1.8, 0.006, 0.0, 0.01, 2.1], "2200 to 2400": [6.2, 0.008, 0.0, 0.02, 4.6], "2400 to 2600": [0.5, 0.0, 0.0, 0.01, 0.2], "2800 to 3000": [0.4, 0.0, 0.0, 0.01, 0.1], "3000 to 3200": [0.4, 0.0, 0.0, 0.01, 0.0]}}, "dielectric_response": {"method": "Perturbation theory in r²SCAN+rVV10 by our DFT code, on a shifted 2×2×2 mesh, with the ions' part from the harmonic modes at Γ. One soft mode can dominate that part in a cell, so these are medians over every cell.", "known_error": "These weren't checked against measurements, and defect levels in a quenched cell's gap can inflate them. In 16 cells the electronic constant was a median 7% above that of a method in VASP, and the static one 11%.", "electronic_dielectric_constant": 5.64, "static_dielectric_constant": 9.09, "mean_born_charges_e": {"C": -2.45, "H": -0.46, "N": -2.77, "Si": 2.56}}, "run_times": ["r²SCAN+rVV10 relaxation, perturbation theory with a field and Allen–Feldman sums in our DFT code, 6 runs (123 to 127 atoms): 701 to 835 s each on 16 vCPUs (AMD EPYC)."]}